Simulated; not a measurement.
{"formula": "MgO", "space_group": "Fm-3m", "property": "a dopant's or impurity's charge states, levels and formation energy", "of": {"defect": "Ge on Mg's site"}, "series": ["Guests on Mg's site in MgO (Fm-3m)", "Ge on Mg's site in different crystals"], "results": {"r²SCAN": {"method": {"name": "r²SCAN supercell at one k-point, searched from several starting structures in PBEsol, corrected for its size, and set against HSE06's band edges, with the energies of the states that are stable or nearly so from a larger supercell of 160 atoms", "program": "VASP 6.6.1 for the supercells and the alignment of the band edges, and our DFT code for the host's permittivities, gap in HSE06 and competing phases, with our own scripts for the search, the relaxations and the size correction", "known_error": "As it's run here, against 16 measured levels of s and p elements on a site (12 in Si or Ge), this method was 0.09 eV off on average, or 7% of the gap (34% at worst), where guessing mid-gap is 31% off. That passed our mark. It gave no value for 2 more. The tests of the method as it's run here weren't blind: the calculation, and our rules for which values count, were refined after results on those cases had been seen, though nothing was fitted to them. Formation energies were checked only for 8 interstitial 3d metals in Si, and were 0.43 eV (16%) from measured ones on average, and mostly too low.", "formation_energies": "They are VASP's, all lowered by 0.13 eV, which is our DFT code's difference from it on single points at a charge of +2, each with its own elements. That is because VASP's PAW files here are lighter. At a charge of 0 the shifted energy still lies about 0.14 eV below our DFT code's."}, "values": {"host_band_gap_in_HSE06_eV": 6.54, "stable_charges": [2, 0], "further_charges_may_be_stable": true, "transition_levels": [{"charges": "+2/0", "above_valence_band_eV": 4.01, "below_conduction_band_eV": 2.52}], "formation_energy_with_fermi_level_at_valence_band_top_eV": {"+2": -4.99, "+1": -0.64, "0": 3.04}, "formation_energy_with_fermi_level_in_mid_gap_eV": 1.55, "growth_for_these_energies": {"favours_the_defect": "most", "chemical_potentials_from_elements_at_0_K_eV": {"Ge": 0.0, "Mg": -2.89}, "in_equilibrium_with": ["elemental Ge", "solid Mg₃GeO₅ (structure from our own calculations)"]}, "capture_of_a_carrier": {"charge_before": 0, "captures": "hole", "zero_phonon_line_eV": 3.69, "relaxation_energy_eV": 1.36, "mean_phonon_energy_meV": 70, "huang_rhys_factor": 19.6, "classical_barrier_to_nonradiative_capture_eV": 0.99, "emission_peak_if_radiative_eV": 2.32, "emission_width_at_300_K_eV": 0.78}}, "bader_charges": {"method": "Bader's partition of r²SCAN's density in our DFT code, on VASP's structures and spins, in units of e. They are usually much smaller than formal charges.", "by_the_cell's_charge": {"+2": {"guest": 2.48, "atom_that_it_replaces": 1.74, "nearest_neighbours": [{"element": "O", "count": 6, "mean_charge": -1.59, "in_the_perfect_crystal": -1.74}]}, "0": {"guest": 1.22, "atom_that_it_replaces": 1.74, "nearest_neighbours": [{"element": "O", "count": 6, "mean_charge": -1.66, "in_the_perfect_crystal": -1.74}]}}}, "second_code": {"method": "Our DFT code repeated the stable states in r²SCAN as single points on VASP's structures and spins, with its own PAW files and its own energies of the elements. It then searched each for a lower electronic state, with the spin free and the atoms held. The structures, the band edges, any change in a larger supercell and any hydrogen-like estimate are taken from the first calculation, so those aren't checked.", "levels_above_valence_band": {"(+2/0)": {"VASP_eV": 4.01, "dft_eV": 4.08, "difference_as_percent_of_the_gap": 1.0}}, "formation_energy_from_the_elements_in_mid_gap": {"VASP_eV": 4.57, "dft_eV": 4.43, "difference_as_percent": -2.9}, "search_by_charge": {"+2": "It found no state more than 0.05 eV lower.", "0": "It found no state more than 0.05 eV lower."}}, "g0w0": {"method": "Our DFT code ran G₀W₀ from r²SCAN, without spin–orbit coupling, on the host's own cell, with a k-mesh of 5×5×5, and on the defect's closed shells, with the supercell's 78 sites and one k-point. A closed shell's quasiparticle gives the level with the atoms held, and our own code corrects that for the cell's size, taking its charge as a point. VASP's energy of the relaxation that follows is added where an electron leaves, and subtracted where one arrives. A level that takes several electrons at once is the mean of its steps. These levels weren't converged in the cell's size or checked against measurements, and a d or f level can depend strongly on the functional from which G₀W₀ starts.", "host's_gap_eV": 8.15, "levels": {"(+2/0)": {"r²SCAN's_level_as_percent_of_HSE06's_gap": 61, "G₀W₀'s_level_above_its_valence_band_eV": 4.82, "as_percent_of_its_gap": 59, "steps": [{"from_charge": 2, "to_charge": 1, "G₀W₀'s_level_with_the_atoms_held_eV": 7.01, "r²SCAN's_relaxation_energy_eV": 1.79, "change_in_a_larger_supercell_eV": 0.06}, {"from_charge": 0, "to_charge": 1, "G₀W₀'s_level_with_the_atoms_held_eV": 2.99, "r²SCAN's_relaxation_energy_eV": 1.36}]}}}}, "HSE06": {"method": {"name": "HSE06 supercell at one k-point, with the atoms relaxed from where r²SCAN left them after a search in PBEsol, and corrected for its size, with r²SCAN's changes of energy in a larger supercell of 160 atoms", "program": "Our DFT code, after the semilocal runs in VASP 6.6.1, with our own scripts for the search, the relaxations and the size correction", "known_error": "As it's run here, against 18 measured levels of s and p elements on a site (13 in Si or Ge), this method was 0.08 eV off on average, or 9% of the gap (36% at worst), and mostly too high, where guessing mid-gap is 32% off. That passed our mark. The tests of the method as it's run here weren't blind: the calculation, and our rules for which values count, were refined after results on those cases had been seen, though nothing was fitted to them."}, "values": {"host_band_gap_eV": 6.54, "stable_charges": [2, 0], "further_charges_may_be_stable": true, "transition_levels": [{"charges": "+2/0", "above_valence_band_eV": 4.06, "below_conduction_band_eV": 2.48}]}}, "DD-RSH-CAM": {"method": {"name": "DD-RSH-CAM supercell at one k-point, with the atoms relaxed from where r²SCAN left them after a search in PBEsol, and corrected for its size, with r²SCAN's changes of energy in a larger supercell of 160 atoms", "program": "Our DFT code, after the semilocal runs in VASP 6.6.1, with our own scripts for the search, the relaxations and the size correction", "known_error": "As it's run here, against 16 measured levels of s and p elements on a site (13 in Si or Ge), this method was 0.10 eV off on average, or 10% of the gap (42% at worst), and mostly too high, where guessing mid-gap is 31% off. That passed our mark. It gave no value for 2 more. The tests of the method as it's run here weren't blind: the calculation, and our rules for which values count, were refined after results on those cases had been seen, though nothing was fitted to them."}, "values": {"host_band_gap_eV": 8.53, "stable_charges": [2, 0], "further_charges_may_be_stable": true, "transition_levels": [{"charges": "+2/0", "above_valence_band_eV": 5.71, "below_conduction_band_eV": 2.81}]}}}, "agreement": "The functionals r²SCAN, HSE06 and DD-RSH-CAM agree that this defect can turn positive (a donor level), and that it is stable at a charge of +2 and 0. A level counts here however deep it is, and needn't dope the crystal. Further charges may be stable in each. The one level that can be compared is (+2/0): r²SCAN, HSE06 and DD-RSH-CAM put it 61%, 62% and 67% of the way up their gaps, and differ by 6% of the gap. These results aren't independent: the hybrids start from r²SCAN's structures and spins, or from each other's, and try no other charge, and r²SCAN takes HSE06's band edges.", "formation_energy_from_the_elements_in_mid_gap": {"about": "The guest comes from its element at 0 K, and any atom that it replaces returns to its own, so no compound limits their chemical potentials. The Fermi level is in the middle of HSE06's gap, and each method has its own lowest charge there. The elements have r²SCAN's structures and magnetic orders in each method, but for weak moments and moves worth under 0.05 eV, and any change that r²SCAN found in a larger supercell is added in each. Unless it's noted otherwise, the r²SCAN and rev-vdW-DF2 values are VASP's, shifted by our DFT code's difference from it on single points in r²SCAN. The HSE06 value comes from the same code and supercells as its levels, with no dispersion forces. The rev-vdW-DF2 value comes from single points in VASP on r²SCAN's structures and spins, at each charge within 0.5 eV of the lowest in r²SCAN. HSE06's and rev-vdW-DF2's formation energies haven't been checked against measurements.", "r²SCAN": {"program": "VASP, shifted towards our DFT code", "charge": 2, "energy_eV": 4.43}, "HSE06": {"program": "our DFT code", "charge": 2, "energy_eV": 4.31, "by_charge_with_fermi_level_at_valence_band_top_eV": {"+2": -2.23, "0": 5.88}}, "rev-vdW-DF2": {"program": "VASP, shifted towards our DFT code", "charge": 2, "energy_eV": 4.43}, "agreement": {"on_the_sign": "they agree", "spread_eV": 0.12, "spread_as_percent_of_the_mean_size": 3}}, "explaining_quantities": {"about": "These are for the first supercell, and the charges that came out stable, except those whose energy is only an estimate. Each functional relaxes from the last one's structure, and stops once it's predicted to gain under 8 meV more (16 in r²SCAN, after its first step), so distances may be a few hundredths of an Å off its own minimum, or still the last one's. One k-point can split bonds that should be equal, by as much as 6% for a soft centre in a narrow gap, and so a splitting of that size doesn't show a real distortion. A guest's move off its site may be false too. Orbitals are Kohn–Sham ones at the supercell's one k-point, which misses the band edges, and count from that functional's own valence-band top with no correction for the cell's charge, so they aren't transition levels. The nearest atoms needn't all be bonded.", "host_band_edges_on_r²SCAN's_structure_with_the_mean_potentials_aligned": {"r²SCAN": {"valence_band_top_eV": 0.0, "conduction_band_bottom_eV": 5.66}, "HSE06": {"valence_band_top_eV": -0.84, "conduction_band_bottom_eV": 5.7}}, "host_static_permittivity_in_r²SCAN_principal_values": [9.8, 9.8, 9.8], "r²SCAN": {"moments_and_shares": "within VASP's atomic spheres", "nearest_atoms_of_the_replaced_atom_Å": {"O": [2.1, 2.1, 2.1, 2.1, 2.1, 2.1]}, "by_charge": {"+2": {"nearest_atoms_Å": {"O": [1.94, 1.94, 1.94, 1.94, 1.94, 1.94]}, "guest_off_its_site_Å": 0.0, "largest_move_of_a_host_atom_Å": 0.17, "the_cell's_moment_μB": 0, "highest_filled_orbital": {"eV": -0.28, "percent_on_the_guest": 0}, "lowest_empty_orbital": {"eV": 5.13, "percent_on_the_guest": 36}}, "0": {"no_atom_moved_in_this_functional": true, "nearest_atoms_Å": {"O": [2.22, 2.22, 2.22, 2.23, 2.23, 2.23]}, "guest_off_its_site_Å": 0.0, "largest_move_of_a_host_atom_Å": 0.13, "the_cell's_moment_μB": 0, "highest_filled_orbital": {"eV": 2.56, "percent_on_the_guest": 36}, "lowest_empty_orbital": {"eV": 6.44, "percent_on_the_guest": 10}}}}, "HSE06": {"moments_and_shares": "Hirshfeld's and Voronoi's, in our DFT code", "nearest_atoms_of_the_replaced_atom_Å": {"O": [2.1, 2.1, 2.1, 2.1, 2.1, 2.1]}, "by_charge": {"+2": {"nearest_atoms_Å": {"O": [1.93, 1.93, 1.93, 1.93, 1.93, 1.93]}, "guest_off_its_site_Å": 0.01, "largest_move_of_a_host_atom_Å": 0.18, "the_cell's_moment_μB": 0, "highest_filled_orbital": {"eV": -0.29, "percent_on_the_guest": 0}, "lowest_empty_orbital": {"eV": 6.33, "percent_on_the_guest": 20}}, "0": {"no_atom_moved_in_this_functional": true, "nearest_atoms_Å": {"O": [2.22, 2.22, 2.22, 2.23, 2.23, 2.23]}, "guest_off_its_site_Å": 0.0, "largest_move_of_a_host_atom_Å": 0.13, "the_cell's_moment_μB": 0, "highest_filled_orbital": {"eV": 2.82, "percent_on_the_guest": 32}, "lowest_empty_orbital": {"eV": 7.36, "percent_on_the_guest": 5}}}}, "DD-RSH-CAM": {"moments_and_shares": "Hirshfeld's and Voronoi's, in our DFT code", "nearest_atoms_of_the_replaced_atom_Å": {"O": [2.1, 2.1, 2.1, 2.1, 2.1, 2.1]}, "by_charge": {"+2": {"nearest_atoms_Å": {"O": [1.91, 1.91, 1.91, 1.91, 1.91, 1.92]}, "guest_off_its_site_Å": 0.01, "largest_move_of_a_host_atom_Å": 0.19, "the_cell's_moment_μB": 0, "highest_filled_orbital": {"eV": -0.3, "percent_on_the_guest": 0}, "lowest_empty_orbital": {"eV": 8.66, "percent_on_the_guest": 12}}, "0": {"nearest_atoms_Å": {"O": [2.22, 2.22, 2.22, 2.23, 2.23, 2.23]}, "guest_off_its_site_Å": 0.0, "largest_move_of_a_host_atom_Å": 0.13, "the_cell's_moment_μB": 0, "highest_filled_orbital": {"eV": 3.41, "percent_on_the_guest": 34}, "lowest_empty_orbital": {"eV": 9.42, "percent_on_the_guest": 5}}}}}, "structure": {"host": {"relaxed_in": "r²SCAN", "relaxed_by": "our DFT code", "cell": {"a": 4.204}, "sites": [["Mg", "4a", 0, 0, 0], ["O", "4b", 0.5, 0.5, 0.5]], "starting_structure": "a measured one from the Crystallography Open Database"}, "defect_in_r²SCAN": {"supercell_vectors_Å": [[-6.306, 4.204, 6.306], [-6.306, -6.306, 4.204], [6.306, 4.204, 6.306]], "the_16_nearest_atoms_from_the_guest_by_charge_Å": {"+2": [["O", -1.94, 0.0, 0.0], ["O", 0.0, 1.94, 0.0], ["O", 0.0, 0.0, 1.94], ["O", 0.0, 0.0, -1.94], ["O", 1.94, 0.0, 0.0], ["O", 0.0, -1.94, 0.0], ["Mg", 0.0, 2.13, -2.13], ["Mg", -2.13, 0.0, -2.13], ["Mg", 0.0, -2.13, -2.13], ["Mg", -2.13, 2.13, 0.0], ["Mg", 0.0, 2.13, 2.13], ["Mg", -2.13, 0.0, 2.13], ["Mg", 0.0, -2.13, 2.13], ["Mg", -2.13, -2.13, 0.0], ["Mg", 2.14, 2.13, 0.0], ["Mg", 2.14, 0.0, -2.13]], "0": [["O", 0.0, 2.22, 0.0], ["O", -2.22, 0.0, 0.0], ["O", 0.0, 0.0, -2.22], ["O", 0.0, 0.0, 2.23], ["O", 0.0, -2.23, 0.0], ["O", 2.23, 0.0, 0.0], ["Mg", 0.0, 2.12, -2.12], ["Mg", 0.0, 2.11, 2.12], ["Mg", 0.0, -2.12, -2.12], ["Mg", 0.0, -2.12, 2.12], ["Mg", -2.12, 2.12, 0.0], ["Mg", -2.12, 0.0, 2.12], ["Mg", -2.12, 0.0, -2.12], ["Mg", -2.12, -2.12, 0.0], ["Mg", 2.12, 2.12, 0.0], ["Mg", 2.12, 0.0, -2.12]]}}}, "notes": {"on all the methods": ["Charges from +2 to 0 were calculated, in a supercell of 78 atoms whose images lie 9.9 Å apart. There, at one mean-value k-point, away from Γ, VASP relaxed 30 defect structures with PBEsol, and then, with r²SCAN, the best at each charge that the defect held. A relaxation stops, often at its first step in the second functional, once it is predicted to gain under 4 meV more in the first or 8 meV in the second (16 after its first step), and that gain is counted. One that runs out of steps may have up to 50 meV left. The size correction (after Kumagai and Oba) uses a static permittivity of 9.8. Of the structures in PBEsol, 20 began from random distortions, at charges of +2, +1 and 0. Where PBEsol left other forms near the best there, the lowest few were relaxed in r²SCAN too. That stage found no clearly lower state that is counted.", "No run was made at a negative charge, since the search stops where PBEsol shows no level of the defect's own for more electrons, so such a state isn't ruled out.", "Only the nearest neighbours are listed, so longer bonds may be left out.", "Every value leaves out spin–orbit coupling, which in r²SCAN hardly changes the host's gap.", "The host was relaxed with its symmetry kept. On a coarser k-mesh that both codes took, VASP's gap with the supercell's PAW files differs from our DFT code's in HSE06 by −0.033 eV (−0.5%), and in DD-RSH-CAM by −0.105 eV (−1.2%). The conduction-band bottom is set by our DFT code's gap, so depths below it from VASP's cells would change by as much against VASP's own.", "DD-RSH-CAM's share of exact exchange comes from the electronic permittivity in r²SCAN, and wasn't made self-consistent. Fitted to the screening in the random-phase approximation on r²SCAN's bands, its inverse range is 1.47 Å⁻¹.", "The search can still miss a lower structure. In 91 settled defects of a random sample, twelve further random starting structures at each charge that they held lowered the least energy at some Fermi level by over 0.1 eV in 11, in r²SCAN's first supercell. The median of those falls was 0.4 eV (17% of the gap), and the largest 1.9 eV. Counting unstable charges too, 27 of 424 states fell by over 0.1 eV. This record's values include no such further random structures.", "To scale any error here, 0.1 eV is 1.5% of this crystal's gap in HSE06. The tests and other runs of ours that the methods' notes cite mostly used earlier builds of the programs."], "on r²SCAN": ["Aligned by the mean electrostatic potential, HSE06's valence-band top lies 0.84 eV below r²SCAN's, and its conduction-band bottom 0.04 eV above r²SCAN's, whose gap is 5.66 eV with the supercell's settings. Unless it is said below, a deep level stays put while those edges move, so its depth changes by that edge's shift.", "With r²SCAN, VASP also relaxed the states that are stable or nearly so in a larger supercell, of 160 atoms whose images lie 12.6 Å apart, and corrected them likewise. That changed their energies by −0.08 eV at +2, −0.02 eV at +1 and −0.01 eV at 0. The results include those changes, while the structures and the relaxation that follows a capture are the first cell's. Any other charge takes the change of the nearest one that was repeated. Counting from the valence-band top, the first cell alone gave (+2/0) at 3.98 eV.", "The level (+2/0) takes more than one electron at once (negative U), and there the charge +1 lies 0.33 eV higher.", "At a charge of +2, it has 6 O at 1.94 Å, where Mg had 6 O at 2.10 Å. At a charge of 0, it has 6 O at 2.23 Å, where Mg had 6 O at 2.10 Å.", "At a charge of 0 the defect can capture a hole from the valence-band top, which frees 3.69 eV. The atoms then move, by 1.3 amu^½ Å in mass-weighted distance, and give 1.36 eV to phonons, so the emission peaks at 2.32 eV. Of that relaxation, 0.49 eV is the correction for the cell's size, mostly for the ions' polarisation beyond it. The motion and its forces are only those within the cell. By the forces that set off that motion, the phonons' mean energy is 70 meV, and so the Huang–Rhys factor is 20. That makes the band 0.73 eV wide at half its height in the cold, and 0.78 eV at 300 K. The two states' parabolas cross 0.99 eV up, which is the classical barrier to capture without light. Any error in HSE06's gap passes into these energies. This capture is at the level (+1/0), 3.69 eV above the valence-band top and 2.85 eV below the conduction-band bottom. That isn't among the levels above, since the state at a charge of +1 misses being stable by 0.33 eV where it comes nearest. In that state, with one unpaired electron and 37% of the atoms' spin on one Ge, it has 6 O at 2.10 Å, where Mg had 6 O at 2.10 Å. Stiff modes rule the phonons' mean energy, so the Huang–Rhys factor is a lower bound. The hole is taken from its band's edge, though by this method it first traps itself in this crystal, by 0.33 eV, which would lower the zero-phonon line by as much. In our tests of an earlier version of this method in GaN, emission peaks were 0.15 to 0.9 eV too low, or 4 to 26% of its gap.", "O₂ is taken as no richer than at 1000 K and 1 bar, and all else is at 0 K. With the Fermi level less than 2.49 eV above the valence-band top its energy is below zero, so it would form until it had pushed the Fermi level back.", "HSE06 often makes so wide a gap too narrow, by a few tenths of an eV or, in the widest, by over 2 eV, so levels may lie further from one edge or both than is given, and one just inside the true gap may be missed. The edges' error also passes into the formation energies of charged states, and of those with a shallow or localised carrier.", "The chemical potentials rest on energies at 0 K in r²SCAN, by our DFT code, of the elements, the host and any competing phases, each relaxed within its symmetry and searched for lower magnetic states in small cells. Those phases were picked from lists of known and predicted crystals by earlier calculations and learned potentials' estimates, so one may have been missed. Unmeasured cells that seem to be only the host with a little of the guest weren't counted.", "The potentials depend on a compound of which our lists have no measured structure. If it isn't really so stable, the defect would usually cost less."], "on HSE06": ["Our DFT code then relaxed the perfect cell and three of the defect's structures in HSE06, on the same lattice. The perfect cell's atoms hardly moved. The valence-band top is the perfect cell's highest level, moved by HSE06's step from its k-point to the true top, and the gap of 6.5 eV is HSE06's by our DFT code.", "At each structure's end our DFT code searched for a lower electronic state, with the net spin free. The atoms were held in that search, so it can miss a state that is lower only once they have moved. For the states that count it found none more than 0.03 eV lower.", "With r²SCAN, VASP also relaxed the states that are stable or nearly so in a larger supercell, of 160 atoms whose images lie 12.6 Å apart, and corrected them likewise. That changed their energies by −0.08 eV at +2, −0.02 eV at +1 and −0.01 eV at 0. HSE06 wasn't run in that cell, and its energies at those charges are given the same changes. Any other charge takes the change of the nearest one that was repeated.", "As the Fermi level rises through the gap, the defect's charge goes from +2 to 0. (+2/0) lies 4.06 eV above the valence-band top and 2.48 eV below the conduction-band bottom. It takes more than one electron at once (negative U), and there the charge +1 lies 0.41 eV higher. No negative state was found to be stable in the gap.", "Counting from the valence-band top, the study from r²SCAN's energies, in the same gap, has (+2/0) at 4.02 eV.", "At a charge of +2, it has 6 O at 1.93 Å, where Mg had 6 O at 2.10 Å. At a charge of 0, it has 6 O at 2.23 Å, where Mg had 6 O at 2.10 Å.", "The defect's own relaxation in HSE06 gained 0.01 eV at +2, 0.01 eV at +1 and 0.00 eV at 0.", "The following capture's numbers are only for information, and aren't settled, since one of its two states isn't counted as stable. At a charge of 0 the defect can capture a hole from the valence-band top, which frees 3.65 eV. The atoms then move, by 1.4 amu^½ Å in mass-weighted distance, and give 1.51 eV to phonons, so the emission peaks at 2.14 eV. Of that relaxation, 0.50 eV is the correction for the cell's size, mostly for the ions' polarisation beyond it. The motion and its forces are only those within the cell. By the forces that set off that motion, the phonons' mean energy is 70 meV, and so the Huang–Rhys factor is 22. That makes the band 0.77 eV wide at half its height in the cold, and 0.82 eV at 300 K. The two states' parabolas cross 0.75 eV up, which is the classical barrier to capture without light. Any error in HSE06's gap passes into these energies. This capture is at the level (+1/0), 3.65 eV above the valence-band top and 2.89 eV below the conduction-band bottom. That isn't among the levels above, since the state at a charge of +1 misses being stable by 0.41 eV where it comes nearest. In that state, with one unpaired electron and 32% of the atoms' spin on one Ge, it has 6 O at 2.09 Å, where Mg had 6 O at 2.10 Å.", "HSE06 often makes so wide a gap too narrow, by a few tenths of an eV or, in the widest, by over 2 eV, so levels may lie further from one edge or both than is given, and one just inside the true gap may be missed."], "on DD-RSH-CAM": ["Our DFT code then relaxed the perfect cell and three of the defect's structures in DD-RSH-CAM, on the same lattice. The perfect cell's atoms hardly moved. The valence-band top is the perfect cell's highest level, moved by DD-RSH-CAM's step from its k-point to the true top, and the gap of 8.5 eV is DD-RSH-CAM's by our DFT code. DD-RSH-CAM's share of exact exchange falls from 100% at short range to 33% at long range, which is the inverse of the crystal's electronic permittivity, and is half way between at 0.3 Å.", "At each structure's end our DFT code searched for a lower electronic state, with the net spin free. The atoms were held in that search, so it can miss a state that is lower only once they have moved. For the states that count it found none more than 0.03 eV lower.", "With r²SCAN, VASP also relaxed the states that are stable or nearly so in a larger supercell, of 160 atoms whose images lie 12.6 Å apart, and corrected them likewise. That changed their energies by −0.08 eV at +2, −0.02 eV at +1 and −0.01 eV at 0. DD-RSH-CAM wasn't run in that cell, and its energies at those charges are given the same changes. Any other charge takes the change of the nearest one that was repeated.", "As the Fermi level rises through the gap, the defect's charge goes from +2 to 0. (+2/0) lies 5.71 eV above the valence-band top and 2.81 eV below the conduction-band bottom. It takes more than one electron at once (negative U), and there the charge +1 lies 0.56 eV higher. No negative state was found to be stable in the gap.", "Counting from the valence-band top, the study from r²SCAN's energies, in HSE06's gap of 6.5 eV, has (+2/0) at 4.02 eV. That puts (+2/0) 2.52 eV below HSE06's conduction-band bottom.", "At a charge of +2, it has 6 O at 1.91 Å, where Mg had 6 O at 2.10 Å. At a charge of 0, it has 6 O at 2.23 Å, where Mg had 6 O at 2.10 Å.", "The defect's own relaxation in DD-RSH-CAM gained 0.04 eV at +2, 0.02 eV at +1 and 0.01 eV at 0.", "In our tests on oxides of Zn, Cd or main-group metals, DD-RSH-CAM's gap was usually wider than the measured one, in nine of them by 0.7 eV on average. So this gap may be too wide, and levels may lie nearer one edge or both than is given."]}, "run_times": ["HSE06 single point, with a search for lower states, in our DFT code (78 atoms): 170 s on 8 vCPUs (AMD EPYC).", "HSE06 relaxation, with a search for lower states, in our DFT code (78 atoms): 87 s on 8 vCPUs (AMD EPYC).", "HSE06 band edges of the host in our DFT code (2 atoms): 5 s on 16 vCPUs (AMD EPYC).", "HSE06 relaxation, with a search for lower states, in our DFT code, 3 runs (78 atoms): 12 to 19 s each on one H200.", "DD-RSH-CAM single point, with a search for lower states, in our DFT code (78 atoms): 275 s on 8 vCPUs (AMD EPYC).", "DD-RSH-CAM relaxation, with a search for lower states, in our DFT code (78 atoms): 150 s on 8 vCPUs (AMD EPYC).", "DD-RSH-CAM band edges of the host in our DFT code (2 atoms): 6 s on 16 vCPUs (AMD EPYC).", "DD-RSH-CAM relaxation, with a search for lower states, in our DFT code, 3 runs (78 atoms): 20 to 22 s each on one H200.", "HSE06 single point, with a search for lower states, in our DFT code (78 atoms): 14 s on one H200.", "HSE06 single point of a reference in our DFT code, 2 runs (2 atoms): 20 to 24 s each on 8 vCPUs (AMD EPYC).", "r²SCAN single point, with a search for lower states, in our DFT code, 3 runs (78 atoms): 34 to 48 s each on 8 vCPUs (AMD EPYC, Intel Xeon).", "r²SCAN single point of a reference in our DFT code, 2 runs (2 atoms): 4 s each on 8 vCPUs (AMD EPYC).", "G₀W₀ of the host in our DFT code (2 atoms): 4 s on 32 vCPUs (AMD EPYC).", "G₀W₀ of a doped supercell in our DFT code, 2 runs (78 atoms): 165 to 213 s each on 16 vCPUs (AMD EPYC)."]}